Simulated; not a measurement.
{"formula": "V6CoGa", "space_group": "Pm-3", "property": "Bader charges", "method": {"name": "r²SCAN, with Bader's analysis of the density", "program": "our DFT code", "known_error": "In our tests on over 100 crystals, our DFT code's and VASP's mean charges of an element differed by 0.01 e in the median, and by about 0.3 e at most, in perchlorates, where our DFT code's match a calculation with all the electrons."}, "notes": ["A Bader charge is not an oxidation state: in a salt it's usually smaller, and in an alloy it also counts how the atoms share the space.", "Our own script averages the atoms' charges, and gives any maximum of the density on a bond between two like atoms of a non-metal or metalloid to those atoms.", "Electrons between the atoms, as in an electride, count as an atom's unless the density has a maximum there.", "The remaining notes are on the crystal's structure and ground state.", "r²SCAN puts the magnetic metals Cr, Fe and Co too low in energy beside many of their compounds, so one that has been made can seem unstable, most of all where that element is among its competing phases."], "structure": {"cell": {"a": 4.681}, "sites": [["V", "6f", 0.2428, 0, 0.5], ["Co", "1a", 0, 0, 0], ["Ga", "1b", 0.5, 0.5, 0.5]], "relaxed_in": "r²SCAN", "starting_structure": "a calculated one from the Open Quantum Materials Database"}, "values": {"mean_charges_e": {"V": 0.46, "Co": -1.55, "Ga": -1.2}, "mean_basin_volumes_Å3": {"V": 11.6, "Co": 16.3, "Ga": 16.6}}, "ground_state": {"method": "r²SCAN", "program": "our DFT code", "energy_above_hull_meV_per_atom": 37, "magnetic_order": "none"}, "run_times": {"this_property": ["Our DFT code, r²SCAN single point with Bader charges (8 atoms, 864 k-points): 22 s on 4 vCPUs (AMD EPYC)."]}}